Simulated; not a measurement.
{"formula": "Y2Cu2Bi", "space_group": "P4/mbm", "property": "optical response and colour of a metal", "method": {"name": "r²SCAN", "program": "dft", "known_error": "In our tests on 21 metals, its reflectance near 633 nm missed the measured one by 4 percentage points in the median, but by 19 to 28 in copper, TiN and AuAl₂, and in an earlier test by 38 in VN."}, "notes": ["The spectrum is that of independent particles, without local fields or spin–orbit coupling. The free electrons' damping isn't calculated, but taken as 0.1 eV. The transitions between bands are smeared by 0.1 eV, and their lifetimes, which would smooth peaks and dips, are left out.", "A reflectance is a flat surface's at normal incidence, and the colour is that of its mirror reflection in daylight. They and ε are means over polarisations. The film is free-standing and has that mean ε, and the sunlight is AM1.5G. The sphere is far smaller than the wavelength, and a value for a range is a mean over photon energy. The dip is the lowest clear local minimum from 390 to 750 nm, and its place is only rough.", "r²SCAN puts the filled d bands of Cu too high, so any transitions from them begin too low, in a true metal by some tenths of an eV.", "The lowest plasmon is taken as the first energy at which ε₁ rises through zero with an ε₂ under 2, or under 5 if that zero is sharp. The strongest peak of energy loss can lie far higher. Over 8 eV ε₁ often grazes zero, so the plasmon can be many eV wide, and another zero could have counted. Its energy hasn't been tested against measurement."], "values": {"unscreened_plasma_energy_of_free_electrons_eV": 3.04, "least_unscreened_plasma_energy_over_polarisations_eV": 2.59, "polarisation_of_plasmon_and_onset": "along c", "lowest_plasmon_eV": 13.91, "interband_onset_eV": null, "reflectance_percent": {"450 nm": 50, "550 nm": 52, "633 nm": 52, "650 nm": 53}, "permittivity_at_633_nm": {"ε1": 4.3, "ε2": 21}, "dip_in_reflectance": {"wavelength_nm": 490, "reflectance_percent": 47}, "interband_ε2": {"0.5 eV": 22, "0.75 eV": 35, "1 eV": 38, "1.25 eV": 35, "1.5 eV": 26, "2 eV": 21, "3 eV": 16, "5 eV": 6.2}, "colour_CIELAB": {"L*": 77, "a*": 2, "b*": 1, "C*": 2}, "sunlight_absorbed_by_an_opaque_piece_percent": 44, "daylight_through_a_10_nm_film_percent": 23, "width_of_hyperbolic_range_eV": 0.0, "absorption_of_a_small_sphere_in_water_um2_per_um3": {"400 to 700 nm": 15, "700 to 1350 nm": 4.8}, "mean_interband_ε2_from_800_to_2500_nm": 33}, "structure": {"cell": {"a": 7.335, "c": 4.081}, "sites": [["Y", "4g", 0.1699, 0.6699, 0], ["Cu", "4h", 0.3826, 0.8826, 0.5], ["Bi", "2b", 0, 0, 0.5]], "relaxed_in": "r²SCAN", "starting_structure": "a calculated one from the Alexandria database"}, "ground_state": {"method": "r²SCAN", "program": "dft", "energy_above_hull_meV_per_atom": 122, "magnetic_order": "none"}, "notes_on_the_results": {"notes": ["The free electrons' plasma energy is 3.04 eV (2.6 across c and 3.8 along c). The plasmon is given for light polarised along c, where the crystal conducts best. That polarisation's ε₁ first rises through zero at 0.64 eV, but with an ε₂ of 38 that is too damped to count as a plasmon. The lowest zero that is sharp, or has little loss, is the plasmon at 13.91 eV.", "Up to 8 eV, the mean ε₂ of the transitions between bands has a local peak of 41 at 0.9 eV. For light polarised along c, the ε₂ of the transitions between bands is already over 1 at 0.3 eV, the lowest energy that is looked at, so no onset is given. A clear window, in which it stays under 1 just above the plasmon, is looked for only where the plasmon lies under 5 eV.", "At 633 nm, by axis, ε is 7.8 + 27i across c and −2.7 + 8.3i along c. Depending on the polarisation, it reflects 55% across c and 47% along c, a contrast of 7 points by the unrounded values.", "The absorption of a small sphere of it in water has no strong, clear peak between 0.5 and 5 eV, but rises to 80 μm² per μm³ by 5 eV. The sphere's plasmon needs ε₁ near −3.5 and a small ε₂.", "From 2.31 eV to 3.77 eV, ε₁ is negative for one polarisation and positive for another, and that is the widest of several such stretches. But to count as hyperbolic it has to be larger in size than ε₂ in both, and no such range is 0.05 eV wide. Within that stretch it comes nearest at 2.91 eV, where ε is −6.6 + 20i across c and 4.4 + 13i along c."]}, "run_times": {"this_property": ["r²SCAN single point with independent-particle optics (10 atoms, 252 k-points, 63-point k-mesh for the optics, 161 bands, k·p interpolation between the k-points): 85 s on 4 vCPUs (Intel Xeon)."]}}